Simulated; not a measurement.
{"formula": "Y2Ir3PdGa4", "space_group": "P-4m2", "property": "relaxed structure and formation energy", "method": {"name": "r²SCAN", "program": "our DFT code", "known_error": "On alloys and other crystals with few anions or none in our tests, it missed measured formation enthalpies by 0.05 eV per atom and volumes by 1.5% on average. Its competing phases and elements may have used any of our builds. Put on one zero, their energies agreed within 0.13 meV per atom in nine of ten, but about one magnetic run in fifty ended in another state."}, "notes": ["A learned potential took the relaxation's first steps, and DFT finished it. No distortion of lower symmetry was looked for, except any that an order of spins or orbitals brings, so the crystal may be unstable against one.", "The values with spin–orbit coupling rest on a further run, with no atom moved. All the others leave it out. In our tests on six compounds, our DFT code and VASP differed by 0.01 eV per atom on average in the coupling's effect on the formation energy.", "The hull is built from a list of measured and predicted phases of these elements, in the same method. Most of those were relaxed by a learned potential and then loosely by DFT, which in a few left the potential's cell as it was.", "In our tests the cohesive energies of 22 transition metals missed by 0.4 eV per atom on average, and a compound carries its elements' errors in proportion.", "The states at the Fermi level are averaged over about 0.1 eV.", "A label such as Ir1 counts that element's sites, in the structure's order.", "The formation energy is relative to hcp Y (ferromagnetic in r²SCAN, unlike the real metal; the moments lower that metal by about 40 meV per Y atom), fcc Ir, fcc Pd (ferromagnetic in r²SCAN, unlike the real metal; the moments lower that metal by about 10 meV per Pd atom) and α-Ga.", "Our list of phases has no other structure of this formula, so none was compared."], "values": {"formation_energy_eV_per_atom": -0.817, "energy_above_hull_meV_per_atom": 21, "cohesive_energy_eV_per_atom": 5.32, "band_gap_eV": 0.0, "states_at_fermi_level_per_eV_per_atom": 0.46, "unenhanced_sommerfeld_coefficient_mJ_per_K2_per_mol_of_atoms": 1.09, "density_g_per_cm3": 10.55, "volume_Å3_per_atom": 17.95, "magnetic_order": "none", "formation_energy_with_spin_orbit_eV_per_atom": -0.806, "band_gap_with_spin_orbit_eV": 0.0, "states_at_fermi_level_with_spin_orbit_per_eV_per_atom": 0.48, "dimensions_of_bonding": 3, "is_polar": false, "nearest_neighbours_Å": {"Ir–Ga": 2.44, "Pd–Ga": 2.48, "Y–Ir": 3.17}, "neighbours": {"Y": "6 Ir (4 at 3.17 and 2 at 3.32 Å), 8 Ga (4 at 3.19 and 4 at 3.34 Å) and 2 Pd at 3.32 Å", "Ir1": "4 Ga at 2.48 Å, 4 Pd at 2.94 Å and 4 Y at 3.32 Å [distorted cuboctahedron]", "Ir2": "5 Ga (1 at 2.44 and 4 at 2.51 Å) and 4 Y at 3.17 Å", "Pd": "4 Ga at 2.48 Å, 4 Ir at 2.94 Å and 4 Y at 3.32 Å [distorted cuboctahedron]", "Ga1 and Ga2": "4 Ir at 2.51 Å, 4 Ga at 2.94 Å and 4 Y at 3.34 Å [distorted cuboctahedron]", "Ga3": "3 Ir (1 at 2.44 and 2 at 2.48 Å), 2 Pd at 2.48 Å and 4 Y at 3.19 Å"}, "lowest_mixture_of_other_formulas": [{"formula": "Y2Ir3Ga5", "space_group": "Ibam", "share_of_atoms": 0.603, "formation_energy_eV_per_atom": -0.843, "structure_is_from": "Alexandria"}, {"formula": "Y4Ir9Ga5", "space_group": "R-3m", "share_of_atoms": 0.238, "formation_energy_eV_per_atom": -0.817, "structure_is_from": "our own calculations"}, {"formula": "Y4Pd12Ga", "space_group": "Im-3m", "share_of_atoms": 0.083, "formation_energy_eV_per_atom": -0.91, "structure_is_from": "Alexandria"}, {"formula": "YPd6Ga4", "space_group": "P-6m2", "share_of_atoms": 0.075, "formation_energy_eV_per_atom": -0.785, "structure_is_from": "Alexandria"}], "energy_above_that_mixture_meV_per_atom": 21}, "structure": {"cell": {"a": 4.151, "c": 10.413}, "sites": [["Y", "2g", 0, 0.5, 0.2491], ["Ir", "1a", 0, 0, 0], ["Ir", "2g", 0, 0.5, 0.6358], ["Pd", "1b", 0.5, 0.5, 0], ["Ga", "1c", 0.5, 0.5, 0.5], ["Ga", "1d", 0, 0, 0.5], ["Ga", "2g", 0, 0.5, 0.87]], "relaxed_in": "r²SCAN", "before_relaxation": {"source": "a calculated one from the Alexandria database", "space_group": "P-4m2", "cell": {"a": 4.18, "c": 10.535}, "sites": [["Y", "2g", 0, 0.5, 0.2489], ["Ir", "1a", 0, 0, 0], ["Ir", "2g", 0, 0.5, 0.6369], ["Pd", "1b", 0.5, 0.5, 0], ["Ga", "1c", 0.5, 0.5, 0.5], ["Ga", "1d", 0, 0, 0.5], ["Ga", "2g", 0, 0.5, 0.8696]]}}, "notes_on_the_results": {"notes": ["No lower state came from starting with parallel or opposed spins."]}, "run_times": {"relaxation_and_ground_state": ["The learned potential PET-MAD, first guess at the structure, which DFT may not use (10 atoms): 12 s on 4 vCPUs (AMD EPYC).", "Our DFT code, r²SCAN single point, 8 runs (10 atoms): from 12 s (196 k-points, light settings) to 26 s (196 k-points, spin-polarised, light settings) on 4 vCPUs (AMD EPYC), summing to 2.5 min.", "Our DFT code, r²SCAN single point, 4 runs (20 atoms, spin-polarised, light settings): from 14 s (98 k-points) to 29 s (108 k-points) on 16 vCPUs (AMD EPYC), summing to 92 s.", "Our DFT code, r²SCAN relaxation (10 atoms, 256 k-points, 5 steps): 12 s on 16 vCPUs (AMD EPYC).", "Our DFT code, r²SCAN single point with band energies (10 atoms, 256 k-points, bands at 126 k-points): 13 s on 16 vCPUs (AMD EPYC).", "Our DFT code, r²SCAN single point with density of states (10 atoms, 147 k-points, 1,176-point k-mesh for the density of states): 30 s on 4 vCPUs (AMD EPYC).", "Our DFT code, r²SCAN+SOC single point with density of states (10 atoms, 147 k-points, 1,176-point k-mesh for the density of states): 37 s on 16 vCPUs (AMD EPYC).", "Together these used 54 vCPU-minutes."]}}